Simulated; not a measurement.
{"formula": "NaTl2SbBr6", "space_group": "P2_1/c", "property": "electric field gradients and quadrupole couplings", "method": {"name": "r²SCAN+rVV10", "program": "dft", "known_error": "In our tests on 74 crystals, 83 quadrupole couplings of various elements lay typically 10% from the measured ones, and within 25% four times in five, though small ones can be far off."}, "notes": ["The gradients are for atoms at rest. Vzz is the tensor's principal value of largest size. A coupling is the size of eQVzz/h, for the isotope's tabulated quadrupole moment Q (Stone, IAEA, INDC(NDS)-0833, 2021). A site's number counts its element's sites in the structure's order.", "Spin–orbit coupling is left out, which can move the gradients at and beside Tl and Sb. In our tests it moved some heavy elements' by next to nothing, and Bi's in Bi₂Se₃ by over half.", "We haven't compared a gradient at Tl with measurement, so the known error doesn't cover it.", "The remaining notes are on the crystal's structure and ground state.", "Without spin–orbit coupling, the gap in r²SCAN+rVV10 of a halide of Tl or Pb is typically about 10% too narrow.", "With spin–orbit coupling a gap in r²SCAN+rVV10 is usually too narrow, so it needn't be nearer the real one than the gap without."], "values": {"sites": {"Na": {"Vzz_1e21_V_per_m2": 0.23, "asymmetry": 0.49, "isotope": "23Na", "quadrupole_coupling_size_MHz": 0.574, "highest_NQR_line_MHz": 0.298}, "Tl": {"Vzz_1e21_V_per_m2": -3.93, "asymmetry": 0.2}, "Sb": {"Vzz_1e21_V_per_m2": -0.94, "asymmetry": 0.37, "isotope": "121Sb", "quadrupole_coupling_size_MHz": 12.3, "highest_NQR_line_MHz": 3.59}, "Br1": {"Vzz_1e21_V_per_m2": 21.3, "asymmetry": 0.07, "Vzz_axis": "towards a neighbouring Sb", "isotope": "79Br", "quadrupole_coupling_size_MHz": 159, "highest_NQR_line_MHz": 79.7}, "Br2": {"Vzz_1e21_V_per_m2": 24.0, "asymmetry": 0.13, "Vzz_axis": "towards a neighbouring Sb", "isotope": "79Br", "quadrupole_coupling_size_MHz": 180, "highest_NQR_line_MHz": 90.0}, "Br3": {"Vzz_1e21_V_per_m2": 21.4, "asymmetry": 0.35, "Vzz_axis": "towards a neighbouring Sb", "isotope": "79Br", "quadrupole_coupling_size_MHz": 160, "highest_NQR_line_MHz": 81.5}}}, "structure": {"cell": {"a": 7.246, "b": 8.114, "c": 12.984, "beta": 122.99}, "sites": [["Na", "2a", 0, 0, 0], ["Tl", "4e", 0.2083, 0.0964, 0.7511], ["Sb", "2d", 0.5, 0, 0.5], ["Br", "4e", 0.128, 0.1785, 0.4518], ["Br", "4e", 0.2827, 0.6953, 0.451], ["Br", "4e", 0.3632, 0.0207, 0.2527]], "relaxed_in": "r²SCAN+rVV10", "starting_structure": "a calculated one from the Alexandria database"}, "ground_state": {"method": "r²SCAN+rVV10", "program": "dft", "energy_above_hull_meV_per_atom": 14, "magnetic_order": "none"}, "notes_on_the_results": {"notes": ["By Löwdin's projections, Br1's p orbital along the axis of Vzz holds 1.68 electrons, and the two across it 1.86 each on average; Br2's p orbital along the axis of Vzz holds 1.66 electrons, and the two across it 1.88 each on average; Br3's p orbital along the axis of Vzz holds 1.67 electrons, and the two across it 1.87 each on average. These counts move charge from anions to cations, so they compare only between sites with like neighbours, and to about 0.03 electron. In our tests such counts followed large changes of a gradient, but not always those of about 10%."]}, "run_times": {"this_property": ["r²SCAN+rVV10 single point with electric field gradients (20 atoms, 72 k-points): 12 s on 16 vCPUs (Intel Xeon).", "r²SCAN+rVV10 single point (20 atoms, 72 k-points): 22 s on 16 vCPUs (Intel Xeon).", "Together these used 9.1 vCPU-minutes."]}}